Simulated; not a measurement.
{"formula": "PtIn6Ga2O8", "space_group": "Fm-3m", "property": "electric field gradients and quadrupole couplings", "method": {"name": "r²SCAN", "program": "dft", "known_error": "In our tests on 74 crystals, 83 quadrupole couplings of various elements lay typically 10% from the measured ones, and within 25% four times in five, though small ones can be far off."}, "notes": ["The gradients are for atoms at rest. Vzz is the tensor's principal value of largest size. A coupling is the size of eQVzz/h, for the isotope's tabulated quadrupole moment Q (Stone, IAEA, INDC(NDS)-0833, 2021).", "Spin–orbit coupling is left out, which can move the gradients at and beside Pt and In. In our tests it moved some heavy elements' by next to nothing, and Bi's in Bi₂Se₃ by over half.", "The remaining notes are on the crystal's structure and ground state.", "The gap of an oxide of Zn, Cd, In or tetravalent Sn in r²SCAN is often half the real one.", "With spin–orbit coupling a gap in r²SCAN is usually too narrow, so it needn't be nearer the real one than the gap without."], "structure": {"cell": {"a": 10.029}, "sites": [["Pt", "4a", 0, 0, 0], ["In", "24e", 0.2536, 0, 0], ["Ga", "8c", 0.25, 0.25, 0.25], ["O", "32f", 0.3587, 0.3587, 0.3587]], "relaxed_in": "r²SCAN", "starting_structure": "a calculated one from the Materials Project"}, "values": {"sites": {"Pt": {"Vzz_1e21_V_per_m2": 0.0}, "In": {"Vzz_1e21_V_per_m2": -14.9, "asymmetry": 0.0, "Vzz_axis": "along ⟨100⟩", "isotope": "115In", "quadrupole_coupling_size_MHz": 279, "highest_NQR_line_MHz": 46.5}, "Ga": {"Vzz_1e21_V_per_m2": 0.0}, "O": {"Vzz_1e21_V_per_m2": 5.67, "asymmetry": 0.0, "isotope": "17O", "quadrupole_coupling_size_MHz": 3.51, "highest_NQR_line_MHz": 1.05}}}, "ground_state": {"method": "r²SCAN", "program": "dft", "energy_above_hull_meV_per_atom": 0, "magnetic_order": "none"}, "notes_on_the_results": {"notes": ["By Löwdin's projections, In's p orbital along the axis of Vzz holds 0.60 electrons, and the two across it 0.39 each on average. These counts move charge from anions to cations, so they compare only between sites with like neighbours, and to about 0.03 electron. They can explain a change of tens of percent in a gradient, but no smaller one."]}, "run_times": {"this_property": ["r²SCAN single point with electric field gradients (17 atoms, 6×6×6 k-mesh): 7 s on 4 vCPUs (AMD EPYC).", "r²SCAN single point (17 atoms, 6×6×6 k-mesh): 9 s on 4 vCPUs (AMD EPYC).", "Together these used 64 vCPU-seconds."]}}